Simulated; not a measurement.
{"formula": "Sr2Cu3O4Cl2", "space_group": "I4/mmm", "property": "electric field gradients and quadrupole couplings", "method": {"name": "r²SCAN+U (U = 3 eV on Cu)", "program": "dft", "known_error": "In our tests on 74 crystals, none a known magnet or with a U, 83 quadrupole couplings lay typically 10% from the measured ones, but small ones can be far off, and in four salts with nearly degenerate d orbitals Fe's Mössbauer splittings were mostly 1.6 to 3 times too large."}, "notes": ["The gradients are for atoms at rest. Vzz is the tensor's principal value of largest size. A coupling is the size of eQVzz/h, for the isotope's tabulated quadrupole moment Q (Stone, IAEA, INDC(NDS)-0833, 2021). A site's number counts its element's sites in the structure's order.", "The gradients are those of the magnetic state, whose order, uneven filling of the orbitals or slight distortion can give a site a gradient or an asymmetry that the structure's symmetry forbids. Where it makes a site's atoms differ, the largest is given. An NQR line leaves out the hyperfine field of that order, which would split it.", "The remaining notes are on the crystal's structure and ground state.", "In our tests on ten oxides and oxychlorides of divalent Cu, the gap in r²SCAN with a U missed measured ones by 0.4 eV on average, and was from 1.0 too narrow to 0.4 too wide.", "r²SCAN+U can choose the wrong magnetic order, or give one to a crystal that really has none."], "caution": "The crystal's structure or ground state is in some doubt; see the notes after the results.", "values": {"sites": {"Sr": {"Vzz_1e21_V_per_m2": 0.57, "asymmetry": 0.02, "isotope": "87Sr", "quadrupole_coupling_size_MHz": 4.2, "highest_NQR_line_MHz": 0.699}, "Cu1": {"Vzz_1e21_V_per_m2": -6.05, "asymmetry": 0.0, "Vzz_axis": "along c", "isotope": "63Cu", "quadrupole_coupling_size_MHz": 32.2, "highest_NQR_line_MHz": 16.1}, "Cu2": {"Vzz_1e21_V_per_m2": -7.88, "asymmetry": 0.09, "Vzz_axis": "along c", "isotope": "63Cu", "quadrupole_coupling_size_MHz": 41.9, "highest_NQR_line_MHz": 21.0}, "O": {"Vzz_1e21_V_per_m2": 7.54, "asymmetry": 0.75, "isotope": "17O", "quadrupole_coupling_size_MHz": 4.66, "highest_NQR_line_MHz": 1.29}, "Cl": {"Vzz_1e21_V_per_m2": -0.37, "asymmetry": 0.0, "isotope": "35Cl", "quadrupole_coupling_size_MHz": 0.737, "highest_NQR_line_MHz": 0.368}}}, "structure": {"cell": {"a": 5.459, "c": 12.688}, "sites": [["Sr", "4e", 0, 0, 0.3622], ["Cu", "2a", 0, 0, 0], ["Cu", "4c", 0, 0.5, 0], ["O", "8h", 0.2518, 0.2518, 0], ["Cl", "4d", 0, 0.5, 0.25]], "relaxed_in": "r²SCAN+U (U = 3 eV on Cu)", "starting_structure": "a measured one from the Crystallography Open Database"}, "ground_state": {"method": "r²SCAN+U", "program": "dft", "energy_above_hull_meV_per_atom": 18, "magnetic_order": "ferrimagnetic", "kind_of_order_is_decided_in_this_method": false}, "notes_on_the_results": {"notes": ["By Löwdin's projections, Cu1's d orbitals hold 9.30 electrons, and dxy + dx²−y² − (dxz + dyz)/2 − dz² is −0.59, with z along the axis of Vzz; Cu2's d orbitals hold 9.31 electrons, and dxy + dx²−y² − (dxz + dyz)/2 − dz² is −0.58, with z along the axis of Vzz. These counts move charge from anions to cations, so they compare only between sites with like neighbours, and to about 0.03 electron. A positive imbalance makes Vzz more positive, but uneven p orbitals, which aren't counted, often outweigh it.", "The remaining notes are on the crystal's structure and ground state.", "The magnetic order is undecided, since the lowest states are too close to rank with confidence.", "The electrons with a U may settle in several states, and this is the lowest that a search found in this cell."]}, "run_times": {"this_property": ["r²SCAN+U single point with electric field gradients (11 atoms, 200 k-points, spin-polarised): 31 s on 4 vCPUs (AMD EPYC).", "r²SCAN+U single point (11 atoms, 200 k-points, spin-polarised): 43 s on 4 vCPUs (AMD EPYC).", "Together these used 4.9 vCPU-minutes."]}}